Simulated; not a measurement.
{"formula": "NiNb4C2S4", "space_group": "P2/m", "property": "relaxed structure and formation energy", "method": {"name": "r²SCAN", "program": "dft", "known_error": "On magnetic metals in our tests, it missed measured formation enthalpies by 0.08 eV per atom and volumes by 2% on average. Its competing phases and elements may have used any of our builds. Put on one zero, their energies agreed within 0.13 meV per atom in nine of ten, but about one magnetic run in fifty ended in another state."}, "notes": ["A learned potential took the relaxation's first steps, and DFT finished it. No distortion of lower symmetry was looked for, except any that an order of spins or orbitals brings, so the crystal may be unstable against one.", "The hull is built from a list of measured and predicted phases of these elements, in the same method. Most of those were relaxed by a learned potential and then loosely by DFT, which in a few left the potential's cell as it was.", "In our tests the cohesive energies of 22 transition metals missed by 0.4 eV per atom on average, and a compound carries its elements' errors in proportion.", "The states at the Fermi level are averaged over about 0.1 eV.", "A label such as Nb1 counts that element's sites, in the structure's order.", "Our list of phases has no other structure of this formula, so none was compared.", "The relaxed crystal is itself among the listed phases, one from the Materials Project.", "r²SCAN can give a metal moments that are too large, or that the real one lacks, and can choose the wrong order."], "structure": {"cell": {"a": 5.755, "b": 3.333, "c": 8.654, "beta": 102.84}, "sites": [["Ni", "1a", 0, 0, 0], ["Nb", "2m", 0.1121, 0, 0.3659], ["Nb", "2n", 0.3704, 0.5, 0.6352], ["C", "1f", 0, 0.5, 0.5], ["C", "1g", 0.5, 0, 0.5], ["S", "2m", 0.2791, 0, 0.832], ["S", "2n", 0.2236, 0.5, 0.1677]], "relaxed_in": "r²SCAN", "before_relaxation": {"source": "a calculated one from the Materials Project", "space_group": "P2/m", "cell": {"a": 5.736, "b": 3.32, "c": 8.656, "beta": 102.24}, "sites": [["Ni", "1a", 0, 0, 0], ["Nb", "2m", 0.1152, 0, 0.3629], ["Nb", "2n", 0.3692, 0.5, 0.637], ["C", "1f", 0, 0.5, 0.5], ["C", "1g", 0.5, 0, 0.5], ["S", "2m", 0.2774, 0, 0.8347], ["S", "2n", 0.2238, 0.5, 0.1633]]}}, "values": {"formation_energy_eV_per_atom": -0.953, "energy_above_hull_meV_per_atom": 25, "cohesive_energy_eV_per_atom": 6.17, "band_gap_eV": 0.0, "states_at_fermi_level_per_eV_per_atom": 0.29, "unenhanced_sommerfeld_coefficient_mJ_per_K2_per_mol_of_atoms": 0.69, "density_g_per_cm3": 5.98, "volume_Å3_per_atom": 14.71, "magnetic_order": "antiferromagnetic", "kind_of_order_is_decided_in_this_method": true, "net_moment_μB_per_formula_unit": 0.0, "dimensions_of_bonding": 3, "is_polar": false, "nearest_neighbours_Å": {"Nb–C": 2.19, "Ni–S": 2.39}, "neighbours": {"Ni": "6 S at 2.39 Å and 2 Nb at 3.09 Å [NiS₆ octahedron]", "Nb1": "3 C (2 at 2.21 and 1 at 2.28 Å), 3 S (1 at 2.51 and 2 at 2.57 Å), 3 Nb (1 at 2.90 and 2 at 2.98 Å) and 1 Ni at 3.09 Å [NbC₃S₃ octahedron, angles 81 to 98°]", "Nb2": "3 C (1 at 2.19 and 2 at 2.26 Å), 3 S (2 at 2.52 and 1 at 2.57 Å) and 3 Nb (2 at 2.98 and 1 at 3.04 Å) [NbC₃S₃ octahedron, angles 81 to 97°]", "C1": "6 Nb (2 at 2.19 and 4 at 2.21 Å)", "C2": "6 Nb (4 at 2.26 and 2 at 2.28 Å)", "S1": "1 Ni at 2.39 Å and 3 Nb (1 at 2.51 and 2 at 2.52 Å)", "S2": "2 Ni at 2.39 Å and 3 Nb at 2.57 Å"}, "shortest_distances_of_other_pairs_Å": {"Ni–Ni": 3.33}, "lowest_mixture_of_other_formulas": [{"formula": "Nb2S3", "space_group": "P6_322", "share_of_atoms": 0.606, "formation_energy_eV_per_atom": -1.341, "structure_is_from": "our own calculations"}, {"formula": "Nb2NiC2", "space_group": "I4/mmm", "share_of_atoms": 0.303, "formation_energy_eV_per_atom": -0.544, "structure_is_from": "our own calculations"}, {"formula": "C", "share_of_atoms": 0.061}, {"formula": "Ni", "share_of_atoms": 0.03}], "energy_above_that_mixture_meV_per_atom": 25}, "notes_on_the_results": {"notes": ["Through its 6 S, Ni shares faces with 2 Nb, edges with 2 Ni, and corners with 12 Nb. Through its 3 C and 3 S, Nb1 shares a face with 1 Ni, edges with 9 Nb, and corners with 2 Ni and 3 Nb (Nb–C–Nb 180°). Through its 3 C and 3 S, Nb2 shares edges with 9 Nb, and corners with 4 Ni and 3 Nb (Nb–C–Nb 180°).", "The formation energy is relative to ferromagnetic fcc Ni, bcc Nb, graphite and orthorhombic S₈."]}, "run_times": {"relaxation_and_ground_state": ["The learned potential PET-OMat, first guess at the structure, which DFT may not use (11 atoms): 10 s on 4 vCPUs (AMD EPYC).", "r²SCAN single point, 2 runs (11 atoms): 12 s (60 k-points, spin-polarised) and 13 s (294 k-points, light settings) on 4 vCPUs (AMD EPYC).", "r²SCAN single point, 18 runs (spin-polarised): from 7 s (11 atoms, 288 k-points, light settings) to 62 s (44 atoms, 80 k-points, light settings) on 16 vCPUs, summing to 6.0 min.", "r²SCAN relaxation, 3 runs (spin-polarised): from 22 s (11 atoms, 252 k-points, 7 steps) to 31 s (11 atoms, 560 k-points, 4 steps) on 16 vCPUs (AMD EPYC), summing to 79 s.", "r²SCAN single point with band energies (22 atoms, 300 k-points, bands at 218 k-points, spin-polarised): 66 s on 16 vCPUs (AMD EPYC).", "Together these used 2.3 vCPU-hours."]}}